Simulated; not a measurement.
{"formula": "Ti2Ta4C3P3", "space_group": "C2/c", "property": "orbital make-up of the electronic states", "method": {"name": "r²SCAN, with Löwdin's projections of the states", "program": "our DFT code", "known_error": "In our tests on 61 crystals, our DFT code and VASP agreed within 0.05 eV on a centre and 1 point on a share nine times in ten, but another choice of orbitals often changes a share by 10 to 60% of itself, and typically moves a centre by 0.1 eV, or by 0.3 for an early metal's d and 0.7 for a metal's p."}, "notes": ["Our DFT code projects the states on free atoms' orbitals, made orthogonal by Löwdin's method, and our own script averages over energy, so counts and shares are approximate.", "A shell's centre is the mean energy of the middle 80% of its filled states, over all its element's atoms, and its marks are the means around their 10% and 90% points. Its count includes its share of the bonds, so a formally empty shell has one too.", "Energies are from the Fermi level, and states are counted down to −17 eV. A shell may have gaps between its marks, so its centre is a mean and needn't be a level. Weight in a distant band can pull a mark far out, and the centre too.", "Densities of states are of both spins, and are converged to about 5%, except beside narrow peaks and in dips. Those at the Fermi level are averaged over about 0.1 eV, so beside a steep edge they take in its tail.", "The rest of the states lies in shells that aren't named, such as most elements' outer s, or in no orbital, as between the atoms. Most metals' empty p shells aren't projected on, so their neighbours' counts and shares take in part of that weight.", "These states are calculated without spin–orbit coupling, which would split Ta 5d."], "structure": {"cell": {"a": 9.768, "b": 5.645, "c": 11.891, "beta": 105.9}, "sites": [["Ti", "8f", 0.0485, 0.0821, 0.8995], ["Ta", "8f", 0.1167, 0.4139, 0.1006], ["Ta", "8f", 0.2179, 0.4178, 0.3994], ["C", "4c", 0.25, 0.25, 0], ["C", "8f", 0.0823, 0.247, 0.5], ["P", "4e", 0, 0.5916, 0.25], ["P", "8f", 0.1624, 0.0791, 0.2501]], "relaxed_in": "r²SCAN", "starting_structure": "a calculated one from the Open Quantum Materials Database"}, "values": {"filled_shells": {"Ti 3d": {"electrons_per_atom": 2.9, "centre_eV": -3.22, "lower_mark_eV": -8.0, "upper_mark_eV": -0.7}, "Ta 5d": {"electrons_per_atom": 3.9, "centre_eV": null, "lower_mark_eV": null, "upper_mark_eV": -1.1}, "C 2p": {"electrons_per_atom": 3.3, "centre_eV": -4.72, "lower_mark_eV": -6.7, "upper_mark_eV": -3.1}, "P 3p": {"electrons_per_atom": 3.7, "centre_eV": -4.3, "lower_mark_eV": -6.8, "upper_mark_eV": -1.8}}, "states_at_the_fermi_level_per_eV_per_atom": 0.23, "mean_states_per_eV_per_atom_in_ranges_from_the_fermi_level": {"−1.5 to 0 eV": 0.3, "−0.3 to 0 eV": 0.22, "0 to 0.3 eV": 0.28, "0 to 1.5 eV": 0.42}, "shares_at_the_fermi_level_percent": {"Ta 5d": 49, "Ti 3d": 35, "P 3p": 7, "C 2p": 5, "the rest": 4}, "states_at_the_fermi_level_per_eV_per_atom_of_its_element": {"Ti 3d": 0.49, "Ta 5d": 0.34, "C 2p": 0.044, "P 3p": 0.065}}, "ground_state": {"method": "r²SCAN", "program": "our DFT code", "energy_above_hull_meV_per_atom": 0, "magnetic_order": "none"}, "notes_on_the_results": {"notes": ["Part of Ta 5d lies far down, among the s bands, which pull its lower mark down to −9.9 eV, and can pull its centre too, which comes out at −4.21 eV, so neither is given as a value.", "Within 1.5 eV of the Fermi level the density of states, per eV and atom and averaged over about 0.1 eV, is highest (0.73) at the upper end of that range. Within 1.5 eV of the Fermi level it is lowest (0.14) at −0.45 eV."]}, "run_times": {"this_property": ["Our DFT code, r²SCAN single point with density of states (24 atoms, 8×8×8 k-mesh, 14×14×14 k-mesh for the density of states): 5.1 min on 16 vCPUs (AMD EPYC)."]}}